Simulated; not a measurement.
{"formula": "RbIn(SeO4)2", "space_group": "R-3", "property": "lattice thermal conductivity", "of": {"temperature_K": 600}, "method": {"name": "the phonons' Boltzmann equation with three-phonon, four-phonon and isotope scattering, and wave-like tunnelling between branches, on forces from r²SCAN", "program": "The DFT code, phono3py 4.13 and FourPhonon 1.3, with our own scripts for the force constants", "known_error": "In our tests near 300 K, some in PBEsol, crystals that were too anharmonic for this method or had imaginary modes came out at 0.3 to 4 times the measured value."}, "notes": ["The crystal is taken as perfectly ordered, and any mixing of its elements on one kind of site, as in a solid solution, would usually lower the conductivity, and greatly if their masses differ widely.", "Wavevectors q are in the reciprocal axes of the conventional cell.", "The remaining notes are on the crystal's structure and ground state.", "The gap in r²SCAN is typically 20 to 30% too narrow, by our tests."], "caution": "Some of these results are doubtful; see the notes after them.", "structure": {"cell": {"a": 5.094, "c": 25.659}, "sites": [["Rb", "3a", 0, 0, 0], ["In", "3b", 0, 0, 0.5], ["Se", "6c", 0, 0, 0.2382], ["O", "6c", 0, 0, 0.3012], ["O", "18f", 0.012, 0.3127, 0.2167]], "relaxed_in": "r²SCAN", "starting_structure": "a calculated one, made by putting other elements into a structure from the Materials Project or the Crystallography Open Database and relaxing it with the learned potential PET-OMat"}, "values": {"conductivity_W_per_m_K": null}, "ground_state": {"method": "r²SCAN", "program": "dft", "energy_above_hull_meV_per_atom": 0, "magnetic_order": "none"}, "notes_on_the_results": {"notes": ["The conductivity isn't settled, since the calculation gives its phonons a mean width of 13.7% of their frequencies, which is too wide for the method, whose limit is 8%. That width may be the method's error, since the crystal has stiff bonds, with phonons up to 967 cm⁻¹, and where such bonds swing, as in a molecular ion, this method can overstate four-phonon scattering. Without four-phonon scattering, whose calculated rates are unsure once they are so high, the mean width would be 6.6%. The fitted force constants give no imaginary phonon.", "The solution itself came to 0.78 W/(m K), as a mean over directions. That and the figures below may be far off, and count as no values. In our tests, crystals that were too anharmonic mostly came out at 0.4 to 0.9 times their measured conductivities, but CuI at 4 times. The force constants were fitted to the forces in 118 randomly displaced supercells, with Born charges found by perturbation theory with r²SCAN.", "By direction, the solution came to 0.87 W/(m K) in the plane of a and b, and 0.58 along c.", "The heat capacity is 2.35 MJ/(m³ K). In displacements as large as classical thermal motion's, the cubic forces are 22% of the harmonic ones. The strongest bonds set that figure, which says little of a loosely held atom. Over all the modes, most of which carry little heat, the phonons' widths are on average 13.7% of their frequencies, and would be 6.6% without four-phonon scattering. Four-phonon collisions make 37% of the scattering of those that carry the heat.", "Half of the heat is carried by phonons below 39 cm⁻¹, and nine tenths below 260, in a spectrum that reaches 967 and whose widest gap runs from 481 to 812. Half is carried by free paths of over 2.6 nm, in modes that hold 1.1% of the heat capacity. Half is carried by phonons that are faster than 1.9 km/s, and half by those that live longer than 1.3 ps. These medians follow whichever modes still carry the heat, so more scattering can raise them.", "By frequency, in steps of 50 cm⁻¹ from zero, the shares of the heat are 60, 21, 5, 3, 0, 2, 1, 1, 1 and 2%, with 4% above 500. By branch, counted from the lowest at each wavevector, the first 6 carry 20, 26, 22, 6, 4 and 3%, and the other 30 together 19%.", "These are the 8 modes with the largest shares of the heat on this mesh of 729 wavevectors, each with its number of equivalent wavevectors, its frequency, speed and lifetime, and their joint share: branch 2 at q = (1/9, 0, 1/3), ×6, 20 cm⁻¹, 2.1 km/s, 13 ps, 5.2%; branch 3 at q = (0, 1/9, 1/3), ×6, 33 cm⁻¹, 3.5 km/s, 4.0 ps, 4.3%; branch 2 at q = (1/9, 0, 0), ×6, 21 cm⁻¹, 2.6 km/s, 5.8 ps, 4.1%; branch 3 at q = (1/9, 0, 0), ×6, 33 cm⁻¹, 3.9 km/s, 2.3 ps, 3.7%; branch 1 at q = (1/9, 0, 1/3), ×6, 14 cm⁻¹, 1.8 km/s, 9.6 ps, 2.7%; branch 1 at q = (1/9, 0, 0), ×6, 17 cm⁻¹, 2.2 km/s, 4.7 ps, 2.4%; branch 2 at q = (1/9, 0, 2/3), ×6, 22 cm⁻¹, 1.8 km/s, 10 ps, 2.2%; branch 3 at q = (1/9, 0, 1/3), ×6, 38 cm⁻¹, 3.8 km/s, 1.5 ps, 1.8%. The modes nearest Γ also stand for the longer waves that the mesh misses, so their shares, and those of the lowest frequencies, depend on the mesh. The four-phonon rates are sampled at random, so the lifetime and share of a mode that is scattered mostly that way can be far off.", "It would be 41% higher without four-phonon scattering, the same with one isotope of each element, and the same by relaxation times. Tunnelling between modes gives 54% of it, or 0.42 W/(m K), which is left out of the shares of the heat above. Our own correction for the longest sound waves, which phono3py's mesh samples poorly, gives 6% of the conductivity. In grains of 100 nm, whose walls scatter every phonon, it is 0.75 W/(m K), or 96% as much. That includes 0.42 W/(m K) of tunnelling, which was calculated again with the walls' scattering added to the modes' widths. Of the heat in those grains, tunnelling aside, half is carried below 41 cm⁻¹ and nine tenths below 271, and the lowest three branches carry 66%. With tunnelling, the conductivity within such a grain is 0.85 W/(m K) along a, 0.85 along b and 0.56 along c. Tunnelling isn't calculated again for the mean values without four-phonon scattering and with one isotope of each element, but is held at 0.42 W/(m K).", "By the fitted force constants, the lowest optical mode at Γ is 59 cm⁻¹, moving the atoms mostly along c, with 82% of its kinetic energy on Rb; and the lowest mode of the waves that double the cell, at q = (0, 1/2, 1), is 25 cm⁻¹, moving the atoms mostly along c, with 56% of its kinetic energy on Rb, 19% on O, 13% on Se and 11% on In. Under 40 cm⁻¹ the fit can be off by tens of cm⁻¹, and can hide a weak instability. A mode can be low because its atoms are heavy, so these shares needn't show which atom is held most loosely.", "At 600 K its phonons are strongly damped. Heat then also shifts their frequencies, which is left out, and can change the value by a third or more. The widths and the four-phonon share may be too high, and the conductivity too low, since the crystal has stiff bonds, with phonons up to 967 cm⁻¹, and where such bonds swing, as in a molecular ion, this method can overstate four-phonon scattering.", "A separate calculation of its harmonic spectrum, by frozen waves, found no imaginary mode at its own wavevectors."]}, "run_times": {"this_property": ["Drawing of randomly displaced supercells: 2 s on 4 vCPUs (AMD EPYC).", "r²SCAN single point, 62 runs: from 15 s (36 atoms, 6 k-points) to 49 s (60 atoms, 4 k-points) on 4 vCPUs (Intel Xeon), summing to 30 min.", "r²SCAN single point, 60 runs: from 4 s (48 atoms, 2×2×2 k-mesh) to 26 s (60 atoms, 2×2×2 k-mesh) on 16 vCPUs, summing to 9.6 min.", "r²SCAN DFPT permittivity and Born charges with their ground state (12 atoms, 49 k-points, further k-points of its own for the field's response): 9 s on 16 vCPUs (AMD EPYC).", "phono3py and FourPhonon, phonon Boltzmann transport with three-phonon scattering and randomly sampled four-phonon processes, after a fit of force constants to given forces (12 atoms, 729 three-phonon q-points): 6.6 min on 16 vCPUs (AMD EPYC).", "Together these used 6.4 vCPU-hours."]}}